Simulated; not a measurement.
{"formula": "Li2TlAlO4", "space_group": "I-42m", "property": "electric field gradients and quadrupole couplings", "method": {"name": "r²SCAN", "program": "dft", "known_error": "In our tests on 74 crystals, 83 quadrupole couplings of various elements lay typically 10% from the measured ones, and within 25% four times in five, though small ones can be far off."}, "notes": ["The gradients are for atoms at rest. Vzz is the tensor's principal value of largest size. A coupling is the size of eQVzz/h, for the isotope's tabulated quadrupole moment Q (Stone, IAEA, INDC(NDS)-0833, 2021).", "Spin–orbit coupling is left out, which can move the gradients at and beside Tl. In our tests it moved some heavy elements' by next to nothing, and Bi's in Bi₂Se₃ by over half.", "We haven't compared a gradient at Tl with measurement, so the known error doesn't cover it.", "The remaining notes are on the crystal's structure and ground state.", "The gap in r²SCAN is typically 20 to 30% too narrow, by our tests."], "values": {"sites": {"Li": {"Vzz_1e21_V_per_m2": 0.065, "asymmetry": 0.0, "isotope": "7Li", "quadrupole_coupling_size_MHz": 0.063, "highest_NQR_line_MHz": 0.031}, "Tl": {"Vzz_1e21_V_per_m2": 22.4, "asymmetry": 0.0}, "Al": {"Vzz_1e21_V_per_m2": 0.043, "asymmetry": 0.0, "Vzz_axis": "along c", "isotope": "27Al", "quadrupole_coupling_size_MHz": 0.153, "highest_NQR_line_MHz": 0.046}, "O": {"Vzz_1e21_V_per_m2": 8.61, "asymmetry": 0.36, "isotope": "17O", "quadrupole_coupling_size_MHz": 5.33, "highest_NQR_line_MHz": 1.56}}}, "structure": {"cell": {"a": 4.655, "c": 8.484}, "sites": [["Li", "4d", 0, 0.5, 0.25], ["Tl", "2a", 0, 0, 0], ["Al", "2b", 0, 0, 0.5], ["O", "8i", 0.2148, 0.2148, 0.3743]], "relaxed_in": "r²SCAN", "starting_structure": "a calculated one from the Alexandria database"}, "ground_state": {"method": "r²SCAN", "program": "dft", "energy_above_hull_meV_per_atom": 37, "magnetic_order": "none"}, "notes_on_the_results": {"notes": ["By Löwdin's projections, Al's p orbital along the axis of Vzz holds 0.42 electrons, and the two across it 0.43 each on average. These counts move charge from anions to cations, so they compare only between sites with like neighbours, and to about 0.03 electron. In our tests an imbalance of under 0.2 electron followed the gradient poorly."]}, "run_times": {"this_property": ["r²SCAN single point with electric field gradients (8 atoms, 432 k-points): 9 s on 4 vCPUs (Intel Xeon).", "r²SCAN single point (8 atoms, 432 k-points): 10 s on 4 vCPUs (Intel Xeon).", "Together these used 76 vCPU-seconds."]}}